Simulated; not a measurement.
{"material": "amorphous Si₀.₆Er₀.₄O₁.₈ on monolayer MoS₂", "family": "amorphous insulators on monolayer channels", "design": {"channel": "MoS2", "host": "Si", "guest": "Er", "share": 0.4, "nitrogen": 0}, "what": "one periodic stack of amorphous Si₀.₆Er₀.₄O₁.₈ and monolayer MoS₂, with two interfaces", "formula": "Er18Mo12H8O85S24Si27", "method": "A stack is periodic, with one perfect trigonal prismatic sheet of 12 formula units between the two faces of a film of the insulator. The film was melted and quenched alone by the learned potential PET-MAD, with every mass set to 25 u, and four hydrogens on each face, which extra anions balance (two H₂O in an oxide). Restraints kept it within 21 Å, the anions apart, and each hydrogen on an anion near its face. That potential, with D3's dispersion, laid the sheet on the film and set the stack's height. Then r²SCAN+rVV10 relaxed its atoms for up to about eight steps at Γ, and r²SCAN at one other k-point lined up the sheet and the film's middle by the potentials at their atoms. The insulator's edges are medians over 6 cells of the glass alone, which PET-MAD quenched and r²SCAN relaxed. They are from PBE0 with 1/ε∞ of exact exchange, in one snapshot of PET-MAD's zero-point and 300 K vibrations. The sheet is cut from the 2H crystal, as r²SCAN+rVV10 relaxes that. Its edges are the free sheet's in HSE06, each moved as spin–orbit coupling moves r²SCAN's. The code is our DFT code, but for the crystal, the spin–orbit shifts and the glass's ε∞, which are VASP's.", "check_against_measurements": {"summary": "This method failed its check, against 20 barriers for holes by photoemission on MoS₂ and WS₂ of one or more layers. A change of insulator was 1.31 eV off (root mean square), where 0.5 was allowed and predicting no change gives 1.28. The values were 1.0 eV off, and the worst, one each of TiO₂ and ZnO, 2.5 eV. Three changes of channel on silica were 0.95 eV off, against 0.57. Six conduction edges by internal photoemission were from 0.4 eV too low to 1.4 eV too high. These figures are from before hydrogen was tethered to the anions in the melt. The channel's gap, which the barrier for electrons subtracts, is unchecked, as are the density, the permittivity and the bonds.", "properties": {}}, "known_limit": "Where our DFT code holds a lanthanide's 4f shell in the core, it uses pslibrary's PAW files with an added f projector. That projector was set by agreement with VASP, so a repeat in VASP isn't wholly independent.", "caveats": ["The barriers rest on the dipoles of the film's faces, which the potential and the assumed amount of hydrogen set, and the standard errors leave that out. The potential feels no long-range field, and nothing keeps a film unpolarised. So a stack's barriers are for the film's middle, between faces whose own can differ by 2 eV. An insulator that is grown on a sheet may meet it quite differently, and its screening of the sheet's gap isn't included.", "A stack has a gap if r²SCAN gives it over 0.3 eV at its one k-point. The others are averaged in, and the mean is unsound if they are the majority.", "The learned potential treated Er as Y. DFT has Er with its 4f shell in the core, so the edges leave out any 4f levels.", "By our own rule, a cell is partly crystallised if its cations' strongest Bragg peak is over half a perfect crystal's. Glassy ones have 0.15 to 0.4 of it, and some lie between.", "The hybrid's gaps of these glasses can miss those of real films by about 2 eV either way. Silica's is 9.9 eV against a measured 8.9 (Afanas'ev and Stesmans, 2000).", "The quick quench leaves defects in some films, such as molecules of water, or silicon with under four anions."], "against_photoemission": "This very pair wasn't compared. In the check's SiO₂ on monolayer MoS₂, the insulator's conduction edge over the channel's valence edge is 1.41 eV above one group's measured value. In the check's SiO₂ on multilayer MoS₂, the insulator's conduction edge over the channel's valence edge is 0.97 eV above one group's measured value. This design may miss by another amount.", "this_stack": {"electron_barrier_ev": 2.798, "hole_barrier_ev": 2.594, "r2scan_gap_at_one_k_point_ev": 2.106}, "mean_of_all_stacks": {"electron_barrier_ev": 2.785, "hole_barrier_ev": 2.605, "percent_with_a_gap": 100.0}, "partly_crystallised": false, "strongest_bragg_peak_of_the_cations": 0.169, "closest_pair_across_without_hydrogen": {"atoms": "S–O", "angstrom": 2.93}, "hydrogens_on_no_anion": 0, "oxygens_with_two_or_more_hydrogens": 1, "silicons_with_under_four_anions": 0, "quench_ps": 13.8, "structure_from_learned_potential": {"lattice_angstrom": [[11.0, 0.0, 0.0], [-5.5, 9.526, 0.0], [0.0, 0.0, 25.741]], "sites_fractional": [["Mo", 0.1703, 0.6749, 0.0626], ["S", 0.8361, 0.3403, 0.0021], ["S", 0.8358, 0.3416, 0.1225], ["Mo", 0.3362, 0.0068, 0.0631], ["S", 0.0038, 0.6745, 0.0021], ["S", 0.003, 0.6747, 0.1228], ["Mo", 0.169, 0.1727, 0.0622], ["S", 0.8368, 0.8409, 0.0011], ["S", 0.8364, 0.8427, 0.1214], ["Mo", 0.3374, 0.5073, 0.0629], ["S", 0.004, 0.1751, 0.0014], ["S", 0.0018, 0.1729, 0.1223], ["Mo", 0.5029, 0.8414, 0.0623], ["S", 0.1712, 0.5072, 0.003], ["S", 0.1703, 0.5079, 0.1228], ["Mo", 0.5038, 0.3414, 0.0629], ["S", 0.1709, 0.0072, 0.0019], ["S", 0.1683, 0.0065, 0.1229], ["Mo", 0.6698, 0.6747, 0.0617], ["S", 0.3371, 0.3406, 0.0023], ["S", 0.3352, 0.339, 0.1229], ["Mo", 0.836, 0.008, 0.0613], ["S", 0.5019, 0.674, 0.002], ["S", 0.5043, 0.6759, 0.1226], ["Mo", 0.6705, 0.174, 0.0632], ["S", 0.3362, 0.8412, 0.0022], ["S", 0.3372, 0.8408, 0.1232], ["Mo", 0.837, 0.5079, 0.062], ["S", 0.5051, 0.1746, 0.004], ["S", 0.5031, 0.175, 0.1238], ["Mo", 0.0031, 0.8408, 0.062], ["S", 0.6698, 0.5069, 0.0017], ["S", 0.6717, 0.5098, 0.1222], ["Mo", 0.0026, 0.3401, 0.0624], ["S", 0.6684, 0.0085, 0.0018], ["S", 0.6702, 0.0069, 0.1227], ["Si", 0.5687, 0.2748, 0.4777], ["Si", 0.9836, 0.6375, 0.6555], ["Si", 0.7163, 0.4884, 0.8396], ["O", 0.2404, 0.9043, 0.7181], ["Si", 0.6704, 0.8698, 0.5865], ["O", 0.3756, 0.6435, 0.4688], ["Si", 0.2753, 0.8539, 0.6646], ["O", 0.7586, 0.8342, 0.6276], ["O", 0.691, 0.1081, 0.3398], ["O", 0.0003, 0.5277, 0.432], ["O", 0.1719, 0.4107, 0.586], ["Er", 0.8165, 0.094, 0.8137], ["Er", 0.9552, 0.0436, 0.4853], ["Er", 0.5361, 0.0724, 0.5708], ["O", 0.6849, 0.1821, 0.8305], ["O", 0.0054, 0.087, 0.8301], ["O", 0.9822, 0.9917, 0.2331], ["O", 0.3911, 0.128, 0.8996], ["O", 0.773, 0.9156, 0.2983], ["O", 0.4188, 0.3492, 0.7127], ["O", 0.957, 0.2144, 0.6446], ["O", 0.689, 0.8685, 0.8447], ["O", 0.187, 0.1417, 0.4512], ["Si", 0.8407, 0.3826, 0.5888], ["Si", 0.123, 0.118, 0.2622], ["O", 0.9887, 0.2981, 0.3134], ["Si", 0.2252, 0.2987, 0.4669], ["O", 0.139, 0.7476, 0.6294], ["O", 0.7557, 0.9285, 0.5316], ["O", 0.4282, 0.6671, 0.7575], ["O", 0.8724, 0.6595, 0.3911], ["O", 0.2546, 0.1002, 0.2487], ["O", 0.2872, 0.2548, 0.8457], ["O", 0.6704, 0.4432, 0.4661], ["O", 0.8675, 0.6728, 0.6306], ["Si", 0.4552, 0.4581, 0.6677], ["O", 0.766, 0.7241, 0.2294], ["O", 0.7286, 0.6428, 0.8251], ["Er", 0.2811, 0.1126, 0.3723], ["O", 0.4209, 0.0233, 0.346], ["Er", 0.2501, 0.7649, 0.3416], ["O", 0.4633, 0.1922, 0.8003], ["Si", 0.3456, 0.7814, 0.481], ["Si", 0.9681, 0.824, 0.371], ["O", 0.4828, 0.2501, 0.5335], ["O", 0.1008, 0.1126, 0.3252], ["Er", 0.5738, 0.759, 0.338], ["Si", 0.0617, 0.3987, 0.7668], ["Er", 0.0398, 0.8381, 0.7608], ["O", 0.6957, 0.2618, 0.6123], ["Si", 0.3763, 0.5634, 0.4142], ["O", 0.5667, 0.3939, 0.8696], ["O", 0.115, 0.6125, 0.9037], ["O", 0.4827, 0.8685, 0.2961], ["O", 0.4165, 0.3661, 0.6134], ["O", 0.524, 0.7291, 0.5686], ["Er", 0.9098, 0.3342, 0.4716], ["O", 0.3483, 0.634, 0.3656], ["O", 0.3347, 0.8401, 0.4254], ["O", 0.7049, 0.4503, 0.2548], ["Er", 0.7663, 0.1373, 0.6843], ["O", 0.6323, 0.6018, 0.3139], ["O", 0.3804, 0.9991, 0.6349], ["O", 0.2867, 0.3944, 0.4145], ["Si", 0.0187, 0.5891, 0.8521], ["O", 0.8324, 0.788, 0.7196], ["O", 0.8086, 0.7127, 0.4968], ["Si", 0.3209, 0.6164, 0.7113], ["O", 0.4455, 0.2963, 0.3265], ["O", 0.6605, 0.2011, 0.4891], ["O", 0.3473, 0.3774, 0.5113], ["Si", 0.7729, 0.7215, 0.6628], ["O", 0.1344, 0.8785, 0.374], ["O", 0.7256, 0.9775, 0.7439], ["Si", 0.4551, 0.3785, 0.5535], ["O", 0.2378, 0.7215, 0.5277], ["O", 0.0396, 0.4778, 0.8166], ["O", 0.3617, 0.5364, 0.666], ["O", 0.7094, 0.4132, 0.785], ["O", 0.0364, 0.1352, 0.5592], ["O", 0.7792, 0.4006, 0.3682], ["O", 0.2078, 0.7465, 0.2507], ["O", 0.1813, 0.0912, 0.7617], ["O", 0.9078, 0.2724, 0.7512], ["Si", 0.8637, 0.8615, 0.2663], ["O", 0.5384, 0.5935, 0.4126], ["Si", 0.1038, 0.3802, 0.2661], ["O", 0.9885, 0.6534, 0.7159], ["O", 0.6276, 0.8676, 0.4114], ["O", 0.5062, 0.4885, 0.2259], ["Si", 0.5417, 0.0336, 0.3062], ["O", 0.6414, 0.9849, 0.6143], ["Er", 0.3773, 0.1403, 0.7173], ["O", 0.8523, 0.5161, 0.8723], ["Si", 0.425, 0.2445, 0.855], ["O", 0.6036, 0.1801, 0.7264], ["O", 0.4934, 0.9178, 0.5028], ["O", 0.1564, 0.5195, 0.7239], ["Er", 0.6197, 0.7459, 0.4831], ["O", 0.8277, 0.4824, 0.543], ["O", 0.3421, 0.749, 0.6727], ["O", 0.0556, 0.7347, 0.8261], ["O", 0.4795, 0.2171, 0.4261], ["Er", 0.4651, 0.2588, 0.2464], ["O", 0.5858, 0.1504, 0.2602], ["Si", 0.6636, 0.5717, 0.2556], ["Er", 0.6039, 0.4481, 0.3764], ["O", 0.9228, 0.9236, 0.4022], ["Si", 0.1548, 0.1876, 0.8039], ["O", 0.2357, 0.5323, 0.2669], ["O", 0.916, 0.3069, 0.5575], ["O", 0.8386, 0.1311, 0.4346], ["O", 0.9355, 0.8088, 0.3084], ["O", 0.0254, 0.5866, 0.3302], ["Si", 0.0313, 0.2601, 0.5892], ["Er", 0.2919, 0.6243, 0.5894], ["O", 0.9465, 0.485, 0.6327], ["Er", 0.5783, 0.0301, 0.4228], ["O", 0.9767, 0.3836, 0.2282], ["Si", 0.6316, 0.2408, 0.785], ["O", 0.6159, 0.588, 0.6736], ["O", 0.6045, 0.5233, 0.548], ["Er", 0.8066, 0.3308, 0.2907], ["O", 0.1451, 0.2681, 0.2412], ["Er", 0.8922, 0.0894, 0.3565], ["Er", 0.6482, 0.7657, 0.7671], ["Si", 0.9299, 0.5473, 0.3811], ["O", 0.0817, 0.2956, 0.4785], ["Si", 0.7474, 0.5571, 0.5156], ["O", 0.1571, 0.3283, 0.7817], ["H", 0.0073, 0.4371, 0.1965], ["H", 0.2155, 0.6563, 0.2513], ["H", 0.1089, 0.7143, 0.2475], ["H", 0.4351, 0.5137, 0.2342], ["H", 0.7503, 0.7057, 0.8545], ["H", 0.1586, 0.5556, 0.904], ["H", 0.4628, 0.1036, 0.9049], ["H", 0.6222, 0.8378, 0.8727]]}, "structure_after_r2scan": {"lattice_angstrom": [[11.0, 0.0, 0.0], [-5.5, 9.526, 0.0], [0.0, 0.0, 25.741]], "sites_fractional": [["Mo", 0.171, 0.7156, 0.0646], ["S", 0.8373, 0.3807, 0.0035], ["S", 0.8377, 0.3833, 0.1247], ["Mo", 0.3369, 0.0482, 0.0648], ["S", 0.0053, 0.7157, 0.0033], ["S", 0.0035, 0.7151, 0.125], ["Mo", 0.1705, 0.2146, 0.0639], ["S", 0.8374, 0.8816, 0.003], ["S", 0.8372, 0.8823, 0.1241], ["Mo", 0.3383, 0.5481, 0.0654], ["S", 0.0042, 0.2154, 0.0031], ["S", 0.0035, 0.2137, 0.1245], ["Mo", 0.5037, 0.8818, 0.0649], ["S", 0.1729, 0.5483, 0.0051], ["S", 0.1706, 0.5485, 0.1254], ["Mo", 0.5043, 0.3824, 0.0646], ["S", 0.1715, 0.0482, 0.0034], ["S", 0.1693, 0.0479, 0.1247], ["Mo", 0.671, 0.7154, 0.064], ["S", 0.3381, 0.3825, 0.0038], ["S", 0.3361, 0.3797, 0.1252], ["Mo", 0.8373, 0.0484, 0.0637], ["S", 0.5031, 0.7149, 0.0041], ["S", 0.5055, 0.7155, 0.1257], ["Mo", 0.6713, 0.2153, 0.0651], ["S", 0.3374, 0.8821, 0.0039], ["S", 0.337, 0.8818, 0.1256], ["Mo", 0.8381, 0.5489, 0.0636], ["S", 0.5052, 0.2157, 0.005], ["S", 0.5037, 0.2158, 0.1262], ["Mo", 0.004, 0.8818, 0.064], ["S", 0.6705, 0.5483, 0.0032], ["S", 0.6726, 0.5494, 0.1241], ["Mo", 0.004, 0.3813, 0.0643], ["S", 0.6694, 0.0486, 0.0038], ["S", 0.6718, 0.0482, 0.1254], ["Si", 0.5794, 0.2718, 0.4764], ["Si", 0.9726, 0.6289, 0.6537], ["Si", 0.6959, 0.4711, 0.8355], ["O", 0.2368, 0.8953, 0.7137], ["Si", 0.6722, 0.8616, 0.5853], ["O", 0.3846, 0.6349, 0.4708], ["Si", 0.2585, 0.844, 0.6576], ["O", 0.7606, 0.8274, 0.6271], ["O", 0.7033, 0.1022, 0.3434], ["O", 0.9969, 0.507, 0.4356], ["O", 0.1717, 0.3914, 0.5849], ["Er", 0.805, 0.0749, 0.8088], ["Er", 0.955, 0.0278, 0.4843], ["Er", 0.5379, 0.065, 0.5703], ["O", 0.6752, 0.1627, 0.8267], ["O", 0.9885, 0.0581, 0.8228], ["O", 0.9898, 0.9769, 0.2349], ["O", 0.3825, 0.1035, 0.8967], ["O", 0.7838, 0.9077, 0.3018], ["O", 0.4124, 0.3346, 0.709], ["O", 0.9513, 0.2009, 0.6435], ["O", 0.6739, 0.8534, 0.8383], ["O", 0.1906, 0.1305, 0.4498], ["Si", 0.8447, 0.3748, 0.5886], ["Si", 0.1296, 0.1083, 0.2622], ["O", 0.9935, 0.2892, 0.3143], ["Si", 0.2253, 0.2858, 0.4659], ["O", 0.1122, 0.7586, 0.6257], ["O", 0.7557, 0.9154, 0.53], ["O", 0.4207, 0.6771, 0.7505], ["O", 0.8889, 0.6558, 0.394], ["O", 0.2659, 0.0993, 0.2474], ["O", 0.2689, 0.2246, 0.8444], ["O", 0.6892, 0.4382, 0.4631], ["O", 0.8364, 0.6378, 0.6325], ["Si", 0.4511, 0.4534, 0.668], ["O", 0.7691, 0.7142, 0.2317], ["O", 0.6983, 0.62, 0.82], ["Er", 0.2905, 0.1075, 0.3737], ["O", 0.4331, 0.0189, 0.3504], ["Er", 0.267, 0.7651, 0.3455], ["O", 0.4508, 0.1712, 0.7971], ["Si", 0.3533, 0.7729, 0.4837], ["Si", 0.9808, 0.8184, 0.3722], ["O", 0.4985, 0.2528, 0.5332], ["O", 0.1114, 0.1054, 0.3255], ["Er", 0.5867, 0.7523, 0.3422], ["Si", 0.0494, 0.3838, 0.767], ["Er", 0.0377, 0.8307, 0.7573], ["O", 0.7001, 0.2517, 0.612], ["Si", 0.3827, 0.5546, 0.4154], ["O", 0.5487, 0.3714, 0.8662], ["O", 0.0871, 0.5991, 0.9033], ["O", 0.4963, 0.8623, 0.3022], ["O", 0.438, 0.3821, 0.6107], ["O", 0.5287, 0.7162, 0.5685], ["Er", 0.9097, 0.3141, 0.472], ["O", 0.3613, 0.6307, 0.3669], ["O", 0.3434, 0.8307, 0.4279], ["O", 0.7116, 0.4413, 0.2568], ["Er", 0.7607, 0.1276, 0.6823], ["O", 0.641, 0.5946, 0.3169], ["O", 0.375, 0.9867, 0.6291], ["O", 0.2852, 0.3862, 0.4146], ["Si", 0.9996, 0.5765, 0.8493], ["O", 0.8326, 0.7831, 0.7196], ["O", 0.8241, 0.7115, 0.4952], ["Si", 0.3047, 0.607, 0.7073], ["O", 0.4537, 0.2871, 0.3276], ["O", 0.6643, 0.1901, 0.487], ["O", 0.3456, 0.3645, 0.5111], ["Si", 0.7653, 0.7127, 0.6642], ["O", 0.1487, 0.8777, 0.3741], ["O", 0.7176, 0.9654, 0.7389], ["Si", 0.4648, 0.3791, 0.5503], ["O", 0.2448, 0.7094, 0.5304], ["O", 0.024, 0.4639, 0.8156], ["O", 0.349, 0.5221, 0.6651], ["O", 0.6939, 0.394, 0.7818], ["O", 0.0287, 0.1175, 0.5583], ["O", 0.791, 0.4007, 0.3652], ["O", 0.2279, 0.7332, 0.2555], ["O", 0.1768, 0.0806, 0.7569], ["O", 0.8973, 0.2571, 0.7493], ["Si", 0.8706, 0.8501, 0.2687], ["O", 0.5425, 0.5772, 0.4145], ["Si", 0.1089, 0.3696, 0.2666], ["O", 0.9856, 0.6458, 0.7142], ["O", 0.6326, 0.8502, 0.416], ["O", 0.5081, 0.4743, 0.2306], ["Si", 0.5533, 0.0276, 0.3106], ["O", 0.6405, 0.9758, 0.6125], ["Er", 0.3708, 0.1264, 0.7153], ["O", 0.8332, 0.5055, 0.8684], ["Si", 0.4101, 0.2193, 0.8525], ["O", 0.5934, 0.1631, 0.7232], ["O", 0.4984, 0.9123, 0.5054], ["O", 0.1454, 0.5036, 0.7244], ["Er", 0.6261, 0.7268, 0.4851], ["O", 0.8283, 0.4737, 0.5438], ["O", 0.3071, 0.7217, 0.6629], ["O", 0.0404, 0.722, 0.8222], ["O", 0.4837, 0.2218, 0.4264], ["Er", 0.4754, 0.2505, 0.2494], ["O", 0.5946, 0.1428, 0.264], ["Si", 0.6682, 0.5615, 0.2583], ["Er", 0.612, 0.4388, 0.3765], ["O", 0.932, 0.918, 0.4017], ["Si", 0.1413, 0.1668, 0.8007], ["O", 0.2503, 0.5146, 0.266], ["O", 0.9176, 0.2979, 0.5565], ["O", 0.8402, 0.114, 0.4347], ["O", 0.9436, 0.7965, 0.3099], ["O", 0.0512, 0.5892, 0.3363], ["Si", 0.0278, 0.2443, 0.5885], ["Er", 0.3011, 0.603, 0.5859], ["O", 0.9533, 0.4817, 0.6311], ["Er", 0.5903, 0.0142, 0.4257], ["O", 0.9835, 0.3839, 0.2313], ["Si", 0.6202, 0.2219, 0.7821], ["O", 0.6033, 0.5943, 0.6807], ["O", 0.6092, 0.525, 0.538], ["Er", 0.8108, 0.3179, 0.292], ["O", 0.1362, 0.25, 0.2399], ["Er", 0.905, 0.084, 0.3568], ["Er", 0.6366, 0.7548, 0.7614], ["Si", 0.9424, 0.5412, 0.3832], ["O", 0.0798, 0.2776, 0.4781], ["Si", 0.7607, 0.5539, 0.5122], ["O", 0.143, 0.3118, 0.7837], ["H", 0.0126, 0.4393, 0.2], ["H", 0.2359, 0.6434, 0.2549], ["H", 0.1293, 0.7006, 0.2509], ["H", 0.4332, 0.4947, 0.2397], ["H", 0.7249, 0.6872, 0.8482], ["H", 0.1481, 0.5601, 0.9028], ["H", 0.4591, 0.086, 0.9019], ["H", 0.6021, 0.8264, 0.8642]]}, "definitions": "The barrier for holes is the channel's valence edge less the insulator's, and that for electrons is the insulator's conduction edge less the channel's. By our own rule, the glass's valence edge passes over one filled level for every 20 anions, which in oxides usually puts it 0.2 to 0.7 eV under the highest, and with nitrogen can put it further. Its conduction edge passes over up to as many empty levels that are spread over fewer than ten atoms.", "run_times": ["r²SCAN and HSE06 on the channel in our DFT code, 2 runs (3 to 12 atoms): 8 to 30 s each on 16 vCPUs (AMD EPYC, Intel Xeon).", "melt, quench and vibrations of the glass with PET-MAD, 6 runs (112 atoms): 2,034 to 2,403 s each on 4 vCPUs (AMD EPYC).", "r²SCAN relaxation of the glass in our DFT code, 6 runs (112 atoms): 150 to 847 s each on 16 vCPUs (AMD EPYC, Intel Xeon).", "levels of the glass in our DFT code, once with HSE06 and twice with dielectric-dependent PBE0, 6 runs (112 atoms): 226 to 433 s each on 16 vCPUs (AMD EPYC).", "melt and quench of the film with PET-MAD, 16 runs (138 atoms): 1,962 to 2,757 s each on 4 vCPUs (AMD EPYC).", "relaxation of the sheet on the film with PET-MAD and D3, 16 runs (174 atoms): 314 to 803 s each on 4 vCPUs (AMD EPYC, Intel Xeon).", "r²SCAN+rVV10 relaxation of the stack in our DFT code, 16 runs (174 atoms): 73 to 427 s each on 16 vCPUs (AMD EPYC, Intel Xeon)."]}